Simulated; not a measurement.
{"series": "CH2C(O)CHC(CH2)O* → CH2C(O)CHC(CH)O* + H* on Rh(111)", "what_changes": "the layer that covers the face", "about": "These values are gathered from the members' own records, and the series may have further members that aren't given here. A pair of members is compared in the methods that have both. The methods disagree on it if two put it in opposite orders, each by more than any stated margin, and it's otherwise too close to tell if one is within that margin. Signs are counted likewise. A percentage is null where the mean size is within the margin. Agreement between methods doesn't show that they're right.", "quantities": [{"quantity": "the top above the reactants, in eV", "methods_and_checks": ["Plane-wave PAW DFT. rev-vdW-DF2 made the structures and vibrations, from starts that learned potentials proposed, and r²SCAN+rVV10, optB88-vdW and RPBE are single points on those structures. optB88-vdW is close kin to rev-vdW-DF2, so their agreement shows little. RPBE has no dispersion, so it binds large fragments too weakly, to the slab and to each other. A star marks what is adsorbed. Energies are electronic, with no zero-point energy unless they say so. PET-MAD ran with D3 dispersion. A covered cell keeps its whole layer, and no barrier to getting through that is counted. Against 15 barriers of small molecules on Ru, Rh, Ir and NiAl, derived from measurements (three are those of functionals that match molecular beams, one of them RPBE), the mean absolute error was 0.41 eV (46% of the mean size) in rev-vdW-DF2, 0.50 (55%) in r²SCAN+rVV10, 0.35 (39%) in optB88-vdW and 0.16 (18%) in RPBE. On average rev-vdW-DF2 put the 7 from the gas 0.56 eV (77%) too low, the 5 splittings on the surface 0.29 eV (31%) too low and the 3 recombinations 0.28 eV (22%) too high. In rev-vdW-DF2, 29 differences between them of over 0.2 eV (0.87 on average) were 58% off, and 86% had the right sign. So rev-vdW-DF2 missed our pass mark (0.2 eV and 25%, with differences under 50% off and 85% right in sign). RPBE met it. Trends between faces are barely tested. No measured case had a halogen, a precursor or a large ligand, or was on Mo or a silicide. That check is of clean faces. Among spectators only two values were checked, water's binding among O on Ru and CO's barrier to burning among O on Rh (with 0.44 of a layer, against the measured 0.5), and the mean absolute error was 0.18 eV (20% of the mean size) in rev-vdW-DF2, 0.33 (37%) in r²SCAN+rVV10, 0.18 (21%) in optB88-vdW and 0.27 (30%) in RPBE. These are too few for a pass."], "members": [{"member": "none", "rev-vdW-DF2": 1.13, "r²SCAN+rVV10": 1.24, "optB88-vdW": 1.2, "RPBE": 0.99}, {"member": "I*, 3 in the cell, or 3.0 a nm²", "rev-vdW-DF2": 1.05, "r²SCAN+rVV10": 1.19, "optB88-vdW": 1.12, "RPBE": 0.87}, {"member": "N*, 4 in the cell, or 4.0 a nm²", "rev-vdW-DF2": 1.26, "r²SCAN+rVV10": 1.38, "optB88-vdW": 1.34, "RPBE": 1.12}, {"member": "CO*, 6 in the cell, or 6.0 a nm²", "rev-vdW-DF2": 1.18, "r²SCAN+rVV10": 1.19, "optB88-vdW": 1.25, "RPBE": 1.21}, {"member": "O*, 6 in the cell, or 6.0 a nm²", "rev-vdW-DF2": 1.3, "r²SCAN+rVV10": 1.44, "optB88-vdW": 1.37, "RPBE": 1.14}], "agreement": {"margin": 0.05, "all methods but RPBE": {"on_each_member's_sign": {"agree": 5, "disagree": 0}, "on_each_pair's_order": {"agree": 6, "disagree": 0, "too_close_to_tell": 4}}, "all methods": {"on_each_member's_sign": {"agree": 5, "disagree": 0}, "on_each_pair's_order": {"agree": 4, "disagree": 2, "too_close_to_tell": 4}}, "r²SCAN+rVV10 against rev-vdW-DF2": {"on_each_member's_sign": {"agree": 5, "disagree": 0}, "on_each_pair's_order": {"agree": 6, "disagree": 0, "too_close_to_tell": 4}, "mean_difference": 0.104, "mean_absolute_difference_as_percent_of_the_mean_size": 8.8, "mean_absolute_difference_in_changes_between_members_as_percent_of_their_mean_size": 46.0}, "optB88-vdW against rev-vdW-DF2": {"on_each_member's_sign": {"agree": 5, "disagree": 0}, "on_each_pair's_order": {"agree": 8, "disagree": 0, "too_close_to_tell": 2}, "mean_difference": 0.072, "mean_absolute_difference_as_percent_of_the_mean_size": 6.1, "mean_absolute_difference_in_changes_between_members_as_percent_of_their_mean_size": 3.2}, "RPBE against rev-vdW-DF2": {"on_each_member's_sign": {"agree": 5, "disagree": 0}, "on_each_pair's_order": {"agree": 6, "disagree": 2, "too_close_to_tell": 2}, "mean_difference": -0.118, "mean_absolute_difference_as_percent_of_the_mean_size": 11.0, "mean_absolute_difference_in_changes_between_members_as_percent_of_their_mean_size": 69.8}}}]}